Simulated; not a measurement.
{"formula": "ScCl3", "space_group": "R-3", "property": "band gap under pressure", "method": {"name": "r²SCAN+rVV10, from cells of slightly less and more volume with the shape and atoms relaxed, at 0 K", "program": "dft", "known_error": "In our tests of r²SCAN on nine mostly stiff crystals without moments, the gap's dE/d ln V was on average 1.0 eV from the measured one and its dE/dP 7 meV per GPa, though a soft crystal's error per GPa can be many times that."}, "notes": ["Its molecules, chains or layers are only weakly bound to one another, so the modulus, and any slope per GPa, is rough.", "The remaining notes are on the crystal's structure and ground state.", "The gap of a halide in r²SCAN+rVV10 is typically 25 to 35% too narrow, by our tests."], "values": {"gap_slope_with_pressure_meV_per_GPa": -173, "gap_slope_with_log_volume_eV": 2.71, "least_direct_gap_slope_with_log_volume_eV": 1.16, "hydrostatic_bulk_modulus_GPa": 15.7}, "structure": {"cell": {"a": 6.346, "c": 17.579}, "sites": [["Sc", "6c", 0, 0, 0.1665], ["Cl", "18f", -0.0005, 0.3555, 0.5803]], "relaxed_in": "r²SCAN+rVV10", "starting_structure": "a measured one from the Crystallography Open Database"}, "ground_state": {"method": "r²SCAN+rVV10", "program": "dft", "energy_above_hull_meV_per_atom": 0, "band_gap_eV": 4.09, "magnetic_order": "none"}, "notes_on_the_results": {"notes": ["With 2% less and more volume (steps of 0.02 in ln V), and the shape and atoms relaxed, the pressure changes by +0.34 and −0.28 GPa, which is a bulk modulus of 15.7 GPa. Each 1% of volume changes a by 0.20% and c by 0.59%.", "The r²SCAN+rVV10 gap changes by −56 meV when squeezed and by +53 meV when stretched, so dE/d ln V is 2.71 eV and dE/dP is −172.8 meV per GPa.", "The least direct gap changes by −23 meV when squeezed and by +23 meV when stretched, so its dE/d ln V is 1.16 eV and its dE/dP is −73.7 meV per GPa."]}, "run_times": {"this_property": ["r²SCAN+rVV10 relaxation in a fixed cell, 7 runs (8 atoms, 6×6×6 k-mesh): from 4 s (1 step) to 9 s (2 steps) on 16 vCPUs (AMD EPYC), summing to 47 s.", "r²SCAN+rVV10 single point with band energies, 3 runs (8 atoms, 4×4×4 k-mesh, bands at 39 k-points): 9 s each on 4 vCPUs (AMD EPYC), summing to 27 s.", "Together these used 14 vCPU-minutes."]}}